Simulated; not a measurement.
{"material": "amorphous Bi₂₁Si₁₀Te₆₉ oxide", "nominal_atomic_percent": {"Bi": 7.25, "O": 65.46, "Si": 3.45, "Te": 23.83}, "how_its_cells_were_made": "The learned potential PET-MAD-S 1.6 cooled 6 melts of about 101 atoms (starting temperature 2800 to 3100 K) at 62 to 69 K/ps, with its pressure corrected to DFT's, to 45% of their starting temperature, and then to 300 K in a few ps. VASP, in r²SCAN+rVV10 without spin, then relaxed each glass's atoms and volume at 0 K. Springs kept the hot anions from pairing. So fast a quench leaves more disorder than a real glass has, and the composition may really crystallise or unmix.", "cells": 6, "density": {"method": "The volume that VASP's r²SCAN+rVV10 gave after the learned potential's quench.", "known_error": "It was 4% from the measured density (root mean square) in 45 oxide glasses and dense films.", "g_per_cm3": 5.93}, "thermal_conductivity": {"method": "Calculated by the harmonic theory of Allen and Feldman, in r²SCAN+rVV10 without spin, by our plane-wave PAW DFT code. That relaxed each cell's atoms again at its volume, to 0.003 eV/Å, and found its force constants by perturbation theory, at 500 eV and Γ. They were interpolated to 4×4×4 wavevectors, with the long-ranged forces of the Born charges. A mode's diffusivity sums its couplings to the others by the heat flux, and we gave that sum's delta function a Gaussian's standard deviation of 0.88 to 0.95 meV, which is four spacings of the lower half of the modes. The modes have Bose–Einstein statistics, and the structure is frozen at every temperature. Anharmonicity, the long free paths of sound waves, any electrons' heat and a film's interfaces are left out.", "known_error": "It usually reads low, and it failed its check on films. For about 55 bulk oxide glasses at room temperature, it gave a median 0.8 of the measured value, and 0.65 to 1.1 for eight in ten. About a quarter of those were measured as diffusivities, which we multiplied by our own heat capacities. For 19 oxide and nitride films the median was 0.8 too, but that range was 0.5 to 1.6, and it predicted the changes between one laboratory's films no better than assuming none. In–Zn and In–Ga–Zn oxides read 0.45 to 0.75, and no oxide of Hf or Zr could be checked. Other temperatures are nearly unchecked, and the cold values can be much lower still, as Si₃N₄'s was at 100 K.", "numerical_tests": "In tests on three to fourteen oxide cells each, other k-points, a higher cutoff or HSE06 moved the value at 300 K by under 2%. Twice the atoms moved Al₂O₃'s by 2%, and SiO₂'s by −1 ± 8%. VASP's force constants, with our own sum, agreed within 3% in two cells.", "cautions": ["Some of these results are doubtful; see the notes after them."], "at_300_k_w_per_m_k": 0.472, "its_standard_error_over_the_cells": 0.006, "by_cell_at_300_k_w_per_m_k": {"1": 0.461, "2": 0.479, "3": 0.451, "4": 0.472, "5": 0.488, "6": 0.482}, "thermal_diffusivity_at_300_k_mm2_per_s": 0.234, "by_temperature_w_per_m_k": {"100 K": 0.281, "150 K": 0.357, "200 K": 0.409, "250 K": 0.446, "300 K": 0.472, "400 K": 0.506, "500 K": 0.525, "600 K": 0.536}, "notes_on_the_results": {"cautions": ["In cells 3 and 5, some interpolated modes away from Γ are imaginary, and are left out."]}}, "minimum_thermal_conductivity": {"method": "Cahill and Pohl's formula, for comparison, with the speeds of sound from Voigt's averages of VASP's r²SCAN+rVV10 elastic constants. For those a learned potential proposed how the ions follow a strain.", "known_error": "For about 75 oxides and nitrides, the value at 300 K was a median 1.0 times the measured one, and 0.7 to 1.6 for eight in ten. Such cells' Young's moduli average about a fifth under the measured ones, so the speeds are probably a tenth low.", "longitudinal_and_transverse_speeds_km_per_s": [3.02, 1.65], "at_300_k_w_per_m_k": 0.53, "at_high_temperature_w_per_m_k": 0.55}, "thermodynamics": {"method": "Our harmonic sums over the same r²SCAN+rVV10 modes of our DFT code, at constant volume.", "known_error": "They weren't checked against measurements. They leave out anharmonicity, expansion, the glass transition and the configurational entropy.", "heat_capacity_j_per_g_k": {"100 K": 0.173, "150 K": 0.235, "200 K": 0.281, "250 K": 0.315, "300 K": 0.34, "400 K": 0.374, "500 K": 0.393, "600 K": 0.405}, "vibrational_entropy_at_300_k_j_per_k_and_mole_of_atoms": 24.5, "zero_point_energy_mev_per_atom": 62.9}, "vibrations": {"method": "Our sums over the same harmonic r²SCAN+rVV10 modes and Allen–Feldman diffusivities of our DFT code, with the cells pooled. A participation ratio is 1 where all atoms share a mode's energy equally.", "known_error": "They weren't checked against measurements. In four cells of various glasses, VASP's wavenumbers agreed within about 5 cm⁻¹ (root mean square). So small a cell describes the lowest band poorly, and overstates a localised mode's participation ratio.", "columns": ["per cent of the modes", "their mean diffusivity in mm²/s", "per cent of the conductivity at 300 K", "their mean participation ratio at Γ", "per cent of the infrared intensity at Γ, by the Born charges of every cell"], "by_wavenumber_per_cm": {"0 to 100": [17.6, 0.346, 33.2, 0.27, 2.9], "100 to 200": [20.4, 0.228, 24.5, 0.37, 8.5], "200 to 300": [15.5, 0.213, 16.2, 0.33, 14.3], "300 to 400": [12.5, 0.21, 11.6, 0.27, 14.1], "400 to 500": [8.5, 0.154, 5.0, 0.17, 9.1], "500 to 600": [6.5, 0.125, 2.5, 0.12, 14.6], "600 to 700": [7.7, 0.23, 4.6, 0.17, 17.2], "700 to 800": [6.7, 0.147, 2.1, 0.13, 8.1], "800 to 900": [2.2, 0.052, 0.2, 0.05, 4.3], "900 to 1000": [2.0, 0.073, 0.2, 0.04, 5.8], "1000 to 1100": [0.4, 0.04, 0.0, 0.03, 1.2]}}, "dielectric_response": {"method": "Perturbation theory in r²SCAN+rVV10 by our DFT code, on a shifted 2×2×2 mesh, with the ions' part from the harmonic modes at Γ. One soft mode can dominate that part in a cell, so these are medians over every cell.", "known_error": "These weren't themselves checked against measurements. In 356 oxide cells both constants were a median 2% above those of a method in VASP, whose static constant erred by about 25% against measured oxides. That one was 1.6 to 1.8 times too high for five of nine films with much La or Zr, and only 0.4 to 0.6 of the four highest measured constants, those of Nb₂O₅, SrTa₂O₆, LaLuO₃ and a bismuth borate.", "electronic_dielectric_constant": 4.44, "static_dielectric_constant": 22.0, "mean_born_charges_e": {"Bi": 4.39, "O": -2.21, "Si": 3.75, "Te": 4.15}}, "run_times": ["r²SCAN+rVV10 relaxation, perturbation theory with a field and Allen–Feldman sums in our DFT code, 6 runs (99 to 104 atoms): 651 to 1,022 s each on 16 vCPUs (AMD EPYC)."]}